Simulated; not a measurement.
{"formula": "Fe2TiSn", "space_group": "P4/mmm", "property": "Bader charges", "method": {"name": "r²SCAN, with Bader's analysis of the density", "program": "our DFT code", "known_error": "In our tests on over 100 crystals, our DFT code's and VASP's mean charges of an element differed by 0.01 e in the median, and by about 0.3 e at most, in perchlorates, where our DFT code's match a calculation with all the electrons."}, "notes": ["A Bader charge is not an oxidation state: in a salt it's usually smaller, and in an alloy it also counts how the atoms share the space.", "Our own script averages the atoms' charges, and gives any maximum of the density on a bond between two like atoms of a non-metal or metalloid to those atoms.", "Electrons between the atoms, as in an electride, count as an atom's unless the density has a maximum there.", "The values leave out spin–orbit coupling.", "The remaining notes are on the crystal's structure and ground state.", "r²SCAN puts the magnetic metals Cr, Fe and Co too low in energy beside many of their compounds, so one that has been made can seem unstable, most of all where that element is among its competing phases.", "r²SCAN can give a metal moments that are too large, or that the real one lacks, and can choose the wrong order."], "caution": "The crystal's structure or ground state is in some doubt; see the notes after the results.", "values": {"mean_charges_e": {"Fe": -0.27, "Ti": 1.22, "Sn": -0.68}, "mean_basin_volumes_Å3": {"Fe": 14.9, "Ti": 10.7, "Sn": 21.0}}, "structure": {"cell": {"a": 3.99, "c": 3.863}, "sites": [["Fe", "2e", 0, 0.5, 0.5], ["Ti", "1a", 0, 0, 0], ["Sn", "1c", 0.5, 0.5, 0]], "relaxed_in": "r²SCAN", "starting_structure": "a calculated one from the Open Quantum Materials Database"}, "ground_state": {"method": "r²SCAN", "program": "our DFT code", "energy_above_hull_meV_per_atom": 106, "magnetic_order": "ferrimagnetic"}, "notes_on_the_results": {"notes": ["The remaining notes are on the crystal's structure and ground state.", "The crystal's relaxation moved far from the starting structure.", "Another structure of this formula, a measured one (COD 1523643) in space group Fm-3m, lies 37 meV per atom below the crystal."]}, "run_times": {"this_property": ["Our DFT code, r²SCAN single point with Bader charges (4 atoms, 3,528 k-points, spin-polarised): 95 s on 4 vCPUs (Intel Xeon)."]}}